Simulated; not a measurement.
{"formula": "Rb8SnO6", "space_group": "P6_3cm", "property": "electric field gradients and quadrupole couplings", "method": {"name": "r²SCAN+rVV10", "program": "dft", "known_error": "In our tests on 74 crystals, 83 quadrupole couplings of various elements lay typically 10% from the measured ones, and within 25% four times in five, though small ones can be far off."}, "notes": ["The gradients are for atoms at rest. Vzz is the tensor's principal value of largest size. A coupling is the size of eQVzz/h, for the isotope's tabulated quadrupole moment Q (Stone, IAEA, INDC(NDS)-0833, 2021). A site's number counts its element's sites in the structure's order.", "Spin–orbit coupling is left out, which can move the gradients at and beside Sn. In our tests it moved some heavy elements' by next to nothing, and Bi's in Bi₂Se₃ by over half.", "The remaining notes are on the crystal's structure and ground state.", "The gap of an oxide of Zn, Cd, In or tetravalent Sn in r²SCAN+rVV10 is often half the real one."], "caution": "Some of these results are doubtful; see the notes after them.", "structure": {"cell": {"a": 7.297, "c": 15.43}, "sites": [["Rb", "4b", "1/3", "2/3", 0], ["Rb", "6c", 0.2766, 0, 0.1419], ["Rb", "6c", 0.4114, 0, 0.7958], ["Sn", "2a", 0, 0, 0.4188], ["O", "2a", 0, 0, 0.2888], ["O", "4b", "1/3", "2/3", 0.1851], ["O", "6c", 0.256, 0, 0.9602]], "relaxed_in": "r²SCAN+rVV10", "starting_structure": "a calculated one from the Materials Project"}, "values": {"sites": {"Rb1": {"Vzz_1e21_V_per_m2": 2.84, "asymmetry": 0.0, "Vzz_axis": "along c (towards a neighbouring O)", "isotope": "87Rb", "quadrupole_coupling_size_MHz": 9.15, "highest_NQR_line_MHz": 4.58}, "Rb2": {"Vzz_1e21_V_per_m2": 4.02, "asymmetry": 0.09, "Vzz_axis": "at 58° to its shortest bond (to O)", "isotope": "87Rb", "quadrupole_coupling_size_MHz": 13.0, "highest_NQR_line_MHz": 6.49}, "Rb3": {"Vzz_1e21_V_per_m2": -9.96, "asymmetry": 0.95, "Vzz_axis": "towards a neighbouring O", "isotope": "87Rb", "quadrupole_coupling_size_MHz": 32.2, "highest_NQR_line_MHz": 18.3}, "Sn": {"Vzz_1e21_V_per_m2": 2.69, "asymmetry": 0.0}, "O1": {"Vzz_1e21_V_per_m2": 7.94, "asymmetry": 0.0, "isotope": "17O", "quadrupole_coupling_size_MHz": 4.91, "highest_NQR_line_MHz": 1.47}, "O2": {"Vzz_1e21_V_per_m2": 0.9, "asymmetry": 0.0, "isotope": "17O", "quadrupole_coupling_size_MHz": 0.56, "highest_NQR_line_MHz": 0.168}, "O3": {"Vzz_1e21_V_per_m2": 8.59, "asymmetry": 0.15, "isotope": "17O", "quadrupole_coupling_size_MHz": 5.32, "highest_NQR_line_MHz": 1.59}}}, "ground_state": {"method": "r²SCAN+rVV10", "program": "dft", "energy_above_hull_meV_per_atom": 24, "magnetic_order": "none"}, "notes_on_the_results": {"notes": ["Where the asymmetry is near 1, Vzz's sign and axis say little."]}, "run_times": {"this_property": ["r²SCAN+rVV10 single point with electric field gradients (30 atoms, 75 k-points): 14 s on 16 vCPUs (AMD EPYC)."]}}